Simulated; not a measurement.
{"property": "hyperfine couplings of a paramagnetic defect, as ESR and ENDOR would see them", "host": "wurtzite AlN", "formula": "AlN", "defect": "C on a site of N next to Y on a site of Al", "symbol": "C_N–Y_Al", "charge": 0, "spin_S": "1/2", "method": "Every coupling is calculated by DFT, and not measured, in the plane-wave PAW program VASP 6.6.1 (a patched build), with the tensors as in Szász, Hornos, Marsman and Gali (Phys. Rev. B 88, 075202). Each is under its method's name: the screened hybrid HSE06; DD-PBE0, an unscreened hybrid with a share of 1/ε∞ = 0.236 of exact exchange (with ε∞ from r²SCAN in our DFT code); the meta-GGA r²SCAN; or the GGA PBEsol. With less exact exchange a trapped carrier tends to spread further. The cell has 160 sites, on r²SCAN's lattice from our DFT code, with the Γ point alone, a cutoff of 400 eV and the PAW files Al_GW, C, N and Y_sv. The starting structure and the spin came from an earlier search over sites, shapes and spins, in r²SCAN and HSE06 in our DFT code. HSE06 relaxed it at that spin, aiming at forces under 0.05 eV/Å. Each method was then made self-consistent at that one structure and spin, from HSE06's orbitals. To show the one k-point's error, which is probably smaller in the hybrids, PBEsol was also run on a 2×2×2 Monkhorst–Pack mesh. The contact term includes VASP's perturbative term for the core's polarisation at C and N, which VASP finds with a GGA's potential in every method. It leaves out the frozen core's polarisation at Al and Y. The calculation is scalar-relativistic, with no spin–orbit coupling, and so has no g shift and no orbital term. It has no vibrations either. Nuclear spins, moments and abundances are from EasySpin's table, after Stone (IAEA INDC(NDS)-0658 and 0650).", "lab_check": "For nuclei other than transition-metal guests' own, the method passed its check against 73 measured couplings of 45 centres: HSE06's median error in a coupling's size was 7%, with 65 within 30%. DD-PBE0's was 7%, r²SCAN's 10% and PBEsol's 19%. HSE06's median error in 16 measured quadrupole couplings' sizes was 8%, and 58 of 71 centres had the point group of their source's model. Signs weren't checked, and many of the measured values were read from abstracts or from others' tables. Another 8 measured centres have no finished calculation.", "known_error": "In tests in HSE06 on a few centres, the largest coupling of the atom with the most spin changed by up to 7% in a cell twice as large (5 centres, in SiC, AlN, Si₃N₄ and HfO₂), by up to 3% with a higher cutoff and finer grids (9 centres), and by under 1% when relaxed further (10). In the first two of those tests, weaker couplings changed by up to 11% and 6%. All of those were at the Γ point. For five more centres in smaller cells of InGaZnO₄, In₂O₃ and ZnO, three of them at a mean-value point, the higher cutoff and finer grids changed none by over 4%. In narrower gaps the spin reaches further, and the errors are larger: for Se⁺ in Si, in PBEsol, 512 sites on a mesh changed the nearest Si's coupling by about 20%, and a weaker one by over a factor of two. Each PAW file was tested on a few small radicals or free ions, against all-electron X2C in PySCF in the same functional, with the coupling's operator by our own code. Each isotope below has VASP's error in a for the worst test with s-like spin, and for the worst with pure p or d spin, whose a comes from polarisation alone, where there was such a test. Those errors are percentages of the all-electron HSE06 value, and a positive one lies on the side away from zero. With p or d spin, much of r²SCAN's and PBEsol's difference from HSE06 in a is this error in the core's treatment, so b and the atoms' spins compare the functionals more fairly. The field gradients weren't tested in that way. Quadrupole couplings of B, Zn, Ga, Ge and In may be somewhat off. Searching 61 defects again, with three times the random moves, found a lower state at 7 of their 183 stable charges (4%).", "definitions": "Couplings are for H = S·A·I, with the state's whole spin S, and include the sign of the isotope's magnetic moment. The isotropic part a is the contact term. The axial part b is half of the dipolar principal value of largest size, so an axial tensor has a + 2b along its axis and a − b across it. At g = 2, 28.0 MHz splits a line by 1 mT. Vzz is the electric field gradient's principal value of largest size, and η is |Vxx − Vyy|/|Vzz|. In the methods other than HSE06, b and Vzz are from the principal values whose axes lie nearest to HSE06's. An atom's spin is the net spin, in electrons, of all the space that is nearer to it than to any other atom, so a vacancy's is shared among its neighbours. The parts by angular momentum are those within its PAW sphere, which misses much of a diffuse orbital and can take in some of a neighbour's. Places are in Å from the defect's middle. They and the axes are in the Cartesian frame of the primitive cell below. A small v is a vacancy.", "notes": ["The quadrupole coupling of Al may be somewhat too small, through its PAW file."], "structure_in_HSE06": {"in_words": "One C lies 0.31 Å from a 4-fold site of N, with 3 Al at 1.94 Å and 1 Y at 2.22 Å. One Y lies on a 4-fold site of Al, with 4 N at 2.16 to 2.98 Å and 1 C at 2.22 Å. Those two atoms are 2.22 Å apart.", "atoms_as_element_x_y_z_spin": ["C 0.00 0.00 1.11 0.70", "Y 0.00 0.00 -1.11 0.10", "Al 1.65 0.96 1.44 0.01", "Al -1.65 0.96 1.44 0.01", "Al 0.00 -1.91 1.44 0.01", "N -1.77 1.03 -1.77 0.00", "N 1.78 1.03 -1.77 0.00", "N 0.00 -2.06 -1.77 0.00"]}, "spin_on_all_atoms_by_element": {"HSE06": {"Al": 0.04, "C": 0.7, "N": 0.16, "Y": 0.1}, "DD-PBE0": {"Al": 0.04, "C": 0.7, "N": 0.16, "Y": 0.1}, "r²SCAN": {"Al": 0.03, "C": 0.69, "N": 0.17, "Y": 0.1}, "PBEsol": {"Al": 0.05, "C": 0.64, "N": 0.21, "Y": 0.1}, "PBEsol on the mesh": {"Al": 0.05, "C": 0.64, "N": 0.21, "Y": 0.1}}, "isotopes": {"¹³C": {"I": "1/2", "γ/2π_MHz/T": 10.708, "natural_abundance_percent": 1.07, "tests_on_radicals": {"with s-like spin": {"all_electron_a_in_HSE06_MHz": 288, "VASP's_error_percent": {"HSE06": 1, "r²SCAN": 9, "PBEsol": 5}}, "with pure p spin": {"all_electron_a_in_HSE06_MHz": 83.2, "VASP's_error_percent": {"HSE06": 5, "r²SCAN": 40, "PBEsol": 19}}, "VASP's_error_in_b_in_HSE06_percent": 3}}, "⁸⁹Y": {"I": "1/2", "γ/2π_MHz/T": -2.095, "natural_abundance_percent": 100.0, "tests_on_radicals": {"with pure d spin": "none", "with s-like spin": {"all_electron_a_in_HSE06_MHz": -782, "VASP's_error_percent": {"HSE06": 3, "r²SCAN": 4, "PBEsol": 3}}, "VASP's_error_in_b_in_HSE06_percent": 8}}, "²⁷Al": {"I": "5/2", "γ/2π_MHz/T": 11.103, "Q_barn": 0.1466, "natural_abundance_percent": 100.0, "tests_on_radicals": {"with s-like spin": {"all_electron_a_in_HSE06_MHz": 640, "VASP's_error_percent": {"HSE06": -1, "r²SCAN": -5, "PBEsol": 0}}, "with pure p spin": {"all_electron_a_in_HSE06_MHz": -118, "VASP's_error_percent": {"HSE06": 4, "r²SCAN": 11, "PBEsol": -4}}, "VASP's_error_in_b_in_HSE06_percent": 0}}, "¹⁴N": {"I": "1", "γ/2π_MHz/T": 3.078, "Q_barn": 0.02044, "natural_abundance_percent": 99.632, "tests_on_radicals": {"with s-like spin": {"all_electron_a_in_HSE06_MHz": 127, "VASP's_error_percent": {"HSE06": 2, "r²SCAN": 13, "PBEsol": 5}}, "with pure p spin": {"all_electron_a_in_HSE06_MHz": 26.2, "VASP's_error_percent": {"HSE06": 6, "r²SCAN": 67, "PBEsol": 22}}, "VASP's_error_in_b_in_HSE06_percent": 3}}}, "about_the_shells": "No symmetry was imposed on the runs. The approximate point group has those of the crystal's operations that keep the nearby atoms within 0.07 Å (0.2 Å in a flexible network, if its bonds match), and the main spins and their couplings within 15%, in HSE06 or on a mesh if one was run. Spins and tensors are averaged over it, since the supercell and its k-point often have less symmetry than the defect. Where they split like nuclei by more than that, the group found is too low. A shell is the nuclei of one element that lie about as far from the defect's middle and whose principal values match within about 5% of the largest, by symmetry or by chance. Its values are their mean, and its place, neighbours and axis are those of one of them. Only the defect's own atoms, those with the most spin and the most strongly coupled are given, and none that lies nearly as close to the defect's image in the next cell. The values are for one frozen structure, whose spin can be gathered on fewer atoms than ESR finds. A real centre that hops or tunnels between like distortions shows their average, and one on another of the host's sites may differ.", "approximate_point_group": "C3v", "shells": [{"nucleus": "¹³C", "count": 1, "role": "the defect's own and the one with the most spin in HSE06", "place_Å": "0.00 0.00 1.11", "neighbours": "3 Al at 1.94 Å and 1 Y at 2.22 Å", "spin_on_each_atom": {"HSE06": 0.698, "DD-PBE0": 0.697, "r²SCAN": 0.693, "PBEsol": 0.636, "PBEsol on the mesh": 0.637}, "spin_in_its_sphere_in_HSE06": {"s": 0.018, "p": 0.352}, "isotropic_a_MHz": {"HSE06": 45.6, "DD-PBE0": 44.4, "r²SCAN": 95.0, "PBEsol": 44.6, "PBEsol on the mesh": 44.4}, "core's_part_of_a_in_HSE06_MHz": -70.6, "axial_b_MHz": {"HSE06": 62.4, "DD-PBE0": 62.4, "r²SCAN": 63.7, "PBEsol": 56.7, "PBEsol on the mesh": 56.7}, "principal_values_in_HSE06_MHz": [170, -16.8, -16.8], "axis_of_b_in_HSE06": "0.00 0.00 1.00"}, {"nucleus": "⁸⁹Y", "count": 1, "role": "the defect's own", "place_Å": "0.00 0.00 -1.11", "from_the_nearest_atom_with_the_most_spin_Å": 2.22, "neighbours": "4 N at 2.16 to 2.98 Å and 1 C at 2.22 Å", "spin_on_each_atom": {"HSE06": 0.105, "DD-PBE0": 0.105, "r²SCAN": 0.105, "PBEsol": 0.102, "PBEsol on the mesh": 0.102}, "spin_in_its_sphere_in_HSE06": {"s": 0.024, "p": 0.074, "d": 0.113, "f": 0.009}, "isotropic_a_MHz": {"HSE06": -134, "DD-PBE0": -134, "r²SCAN": -136, "PBEsol": -115, "PBEsol on the mesh": -116}, "axial_b_MHz": {"HSE06": -12.4, "DD-PBE0": -12.5, "r²SCAN": -12.4, "PBEsol": -12.4, "PBEsol on the mesh": -12.3}, "principal_values_in_HSE06_MHz": [-159, -121, -121], "axis_of_b_in_HSE06": "0.00 0.00 1.00"}, {"nucleus": "²⁷Al", "count": 3, "place_Å": "1.65 0.96 1.44", "from_the_nearest_atom_with_the_most_spin_Å": 1.94, "neighbours": "3 N at 1.88 to 1.89 Å and 1 C at 1.94 Å", "spin_on_each_atom": {"HSE06": 0.006, "DD-PBE0": 0.006, "r²SCAN": 0.003, "PBEsol": 0.008, "PBEsol on the mesh": 0.008}, "spin_in_its_sphere_in_HSE06": {"s": -0.003, "p": -0.004, "d": 0.006}, "isotropic_a_MHz": {"HSE06": -28.9, "DD-PBE0": -28.7, "r²SCAN": -31.3, "PBEsol": -23.8, "PBEsol on the mesh": -23.7}, "axial_b_MHz": {"HSE06": 1.34, "DD-PBE0": 1.34, "r²SCAN": 1.03, "PBEsol": 1.21, "PBEsol on the mesh": 1.22}, "principal_values_in_HSE06_MHz": [-30.8, -29.8, -26.3], "axis_of_b_in_HSE06": "0.83 0.48 -0.29", "quadrupole_coupling_eQVzz/h_MHz": {"HSE06": -2.92, "DD-PBE0": -2.92, "r²SCAN": -3.03, "PBEsol": -3.01, "PBEsol on the mesh": -2.96}, "η_in_HSE06": 0.59}, {"nucleus": "¹⁴N", "count": 3, "place_Å": "1.58 0.92 3.33", "from_the_nearest_atom_with_the_most_spin_Å": 2.88, "neighbours": "4 Al at 1.88 to 1.90 Å", "spin_on_each_atom": {"HSE06": 0.045, "DD-PBE0": 0.045, "r²SCAN": 0.048, "PBEsol": 0.055, "PBEsol on the mesh": 0.055}, "spin_in_its_sphere_in_HSE06": {"s": 0.003, "p": 0.032}, "isotropic_a_MHz": {"HSE06": 7.27, "DD-PBE0": 7.19, "r²SCAN": 8.36, "PBEsol": 5.91, "PBEsol on the mesh": 5.7}, "core's_part_of_a_in_HSE06_MHz": -2.32, "axial_b_MHz": {"HSE06": 2.53, "DD-PBE0": 2.54, "r²SCAN": 2.71, "PBEsol": 2.9, "PBEsol on the mesh": 2.9}, "principal_values_in_HSE06_MHz": [12.3, 4.77, 4.7], "axis_of_b_in_HSE06": "0.56 0.32 0.76", "quadrupole_coupling_eQVzz/h_MHz": {"HSE06": 0.16, "DD-PBE0": 0.16, "r²SCAN": 0.15, "PBEsol": 0.11, "PBEsol on the mesh": 0.11}, "η_in_HSE06": 0.25}, {"nucleus": "²⁷Al", "count": 1, "place_Å": "0.00 0.00 3.84", "from_the_nearest_atom_with_the_most_spin_Å": 2.73, "neighbours": "4 N at 1.90 to 1.92 Å", "spin_on_each_atom": {"HSE06": 0.006, "DD-PBE0": 0.006, "r²SCAN": 0.004, "PBEsol": 0.007, "PBEsol on the mesh": 0.007}, "spin_in_its_sphere_in_HSE06": {"s": -0.001, "p": -0.003, "d": 0.002}, "isotropic_a_MHz": {"HSE06": -5.01, "DD-PBE0": -4.75, "r²SCAN": -4.98, "PBEsol": 2.65, "PBEsol on the mesh": 3.12}, "axial_b_MHz": {"HSE06": 0.54, "DD-PBE0": 0.54, "r²SCAN": 0.43, "PBEsol": 0.64, "PBEsol on the mesh": 0.63}, "principal_values_in_HSE06_MHz": [-5.55, -5.55, -3.93], "axis_of_b_in_HSE06": "0.00 0.00 1.00", "quadrupole_coupling_eQVzz/h_MHz": {"HSE06": 2.96, "DD-PBE0": 2.96, "r²SCAN": 2.93, "PBEsol": 2.83, "PBEsol on the mesh": 2.81}, "η_in_HSE06": 0.0}, {"nucleus": "²⁷Al", "count": 6, "place_Å": "-1.56 2.71 3.90", "from_the_nearest_atom_with_the_most_spin_Å": 4.19, "neighbours": "4 N at 1.88 to 1.89 Å", "spin_on_each_atom": {"HSE06": 0.002, "DD-PBE0": 0.002, "r²SCAN": 0.002, "PBEsol": 0.003, "PBEsol on the mesh": 0.003}, "spin_in_its_sphere_in_HSE06": {"p": 0.001, "d": 0.001}, "isotropic_a_MHz": {"HSE06": 0.72, "DD-PBE0": 0.78, "r²SCAN": 0.95, "PBEsol": 1.14, "PBEsol on the mesh": 1.03}, "axial_b_MHz": {"HSE06": 0.49, "DD-PBE0": 0.5, "r²SCAN": 0.53, "PBEsol": 0.62, "PBEsol on the mesh": 0.62}, "principal_values_in_HSE06_MHz": [1.71, 0.42, 0.04], "axis_of_b_in_HSE06": "0.18 0.96 0.22", "quadrupole_coupling_eQVzz/h_MHz": {"HSE06": 1.17, "DD-PBE0": 1.17, "r²SCAN": 1.16, "PBEsol": 1.13, "PBEsol on the mesh": 1.1}, "η_in_HSE06": 0.55}, {"nucleus": "²⁷Al", "count": 1, "place_Å": "0.00 0.01 -6.04", "from_the_nearest_atom_with_the_most_spin_Å": 7.15, "neighbours": "4 N at 1.89 to 1.95 Å", "spin_on_each_atom": {"HSE06": 0.001, "DD-PBE0": 0.001, "r²SCAN": 0.001, "PBEsol": 0.001, "PBEsol on the mesh": 0.001}, "spin_in_its_sphere_in_HSE06": {"p": 0.001}, "isotropic_a_MHz": {"HSE06": 0.99, "DD-PBE0": 1.02, "r²SCAN": 1.32, "PBEsol": 1.3, "PBEsol on the mesh": 1.63}, "axial_b_MHz": {"HSE06": 0.26, "DD-PBE0": 0.26, "r²SCAN": 0.29, "PBEsol": 0.32, "PBEsol on the mesh": 0.3}, "principal_values_in_HSE06_MHz": [1.5, 0.74, 0.74], "axis_of_b_in_HSE06": "0.00 0.00 1.00", "quadrupole_coupling_eQVzz/h_MHz": {"HSE06": 3.77, "DD-PBE0": 3.77, "r²SCAN": 3.69, "PBEsol": 3.66, "PBEsol on the mesh": 3.63}, "η_in_HSE06": 0.0}, {"nucleus": "¹⁴N", "count": 1, "place_Å": "0.00 0.00 -4.09", "from_the_nearest_atom_with_the_most_spin_Å": 5.2, "neighbours": "4 Al at 1.92 to 1.95 Å and 1 Y at 2.98 Å", "spin_on_each_atom": {"HSE06": 0.006, "DD-PBE0": 0.006, "r²SCAN": 0.007, "PBEsol": 0.008, "PBEsol on the mesh": 0.008}, "spin_in_its_sphere_in_HSE06": {"p": 0.004}, "isotropic_a_MHz": {"HSE06": 0.79, "DD-PBE0": 0.78, "r²SCAN": 1.01, "PBEsol": 0.7, "PBEsol on the mesh": 0.88}, "core's_part_of_a_in_HSE06_MHz": -0.3, "axial_b_MHz": {"HSE06": 0.35, "DD-PBE0": 0.35, "r²SCAN": 0.4, "PBEsol": 0.41, "PBEsol on the mesh": 0.39}, "principal_values_in_HSE06_MHz": [1.48, 0.44, 0.44], "axis_of_b_in_HSE06": "0.00 0.00 1.00", "quadrupole_coupling_eQVzz/h_MHz": {"HSE06": 0.39, "DD-PBE0": 0.39, "r²SCAN": 0.39, "PBEsol": 0.39, "PBEsol on the mesh": 0.36}, "η_in_HSE06": 0.0}], "agreement_between_methods": {"about": "Each is against HSE06. The overlap is 1 − Σ|s − s′|/Σ(|s| + |s′|) over all atoms, and is 1 where their spins are the same. The counts and the mean are over the shells above that have a principal value of 5 MHz or more in HSE06, and the mean is of the changes' sizes, in the principal value whose axis lies nearest to that of HSE06's largest. DD-PBE0 has nearly HSE06's share of exact exchange in this host, so their agreement is little test.", "DD-PBE0": {"overlap_of_the_atoms'_spins": 1.0, "shells_with_the_same_sign_of_a": "5 of 5", "same_strongest_shell": true, "mean_change_in_the_largest_principal_value_percent": 1}, "r²SCAN": {"overlap_of_the_atoms'_spins": 0.98, "shells_with_the_same_sign_of_a": "5 of 5", "same_strongest_shell": true, "mean_change_in_the_largest_principal_value_percent": 11}, "PBEsol": {"overlap_of_the_atoms'_spins": 0.94, "shells_with_the_same_sign_of_a": "4 of 5", "same_strongest_shell": true, "mean_change_in_the_largest_principal_value_percent": 36}}, "host_crystal": {"space_group": "P6_3mc", "primitive_cell_Å": ["3.1071 0.0000 0.0000", "-1.5536 2.6908 0.0000", "0.0000 0.0000 4.9789"], "supercell_matrix": [[-4, 0, 0], [1, -2, 2], [2, 5, 0]], "nearest_image_Å": 12.4}, "run_times": ["a rough start in PBEsol or PBEsol+U, an HSE06 relaxation, and the couplings in HSE06 and then in the three other methods, and in PBEsol on a mesh, in VASP (160 atoms): 2,616 s on 16 vCPUs (AMD EPYC)."]}